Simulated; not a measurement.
{"formula": "CuGaTe2", "space_group": "I-42d", "property": "relaxed structure and ground state", "method": {"name": "vdW-DF2", "program": "VASP 6.6.1", "in_general": "The crystal is relaxed with density functional theory in VASP, a plane-wave PAW code, using vdW-DF2, a nonlocal van der Waals functional, with spin. DFT starts from a learned potential's guess (PET-MAD or PET-OMat) where that lies near the starting structure, and from the starting structure too where the guess goes far. A few collinear magnetic orders are tried wherever a moment survives, and the relaxation keeps the starting symmetry unless such an order lowers it. All this is at 0 K, for perfectly ordered crystals, without zero-point energy, spin–orbit coupling or a Hubbard U. VASP gives the energies, forces and stresses, and our own optimiser moves the atoms and the cell, with the stress corrected for the finite cutoff."}, "values": {"volume_Å3_per_atom": 31.37, "density_g_per_cm3": 5.14, "formation_energy_eV_per_atom": -0.306, "band_gap_eV": 0.0, "magnetic_order": "none"}, "structure": {"cell": {"a": 6.309, "c": 12.61}, "sites": [["Cu", "4a", 0, 0, 0], ["Ga", "4b", 0, 0, 0.5], ["Te", "8d", 0.2378, 0.25, 0.125]], "relaxed_in": "vdW-DF2", "starting_structure": "a calculated one from the Materials Project", "before_relaxation": {"space_group": "I-42d", "cell": {"a": 6.025, "c": 12.025}, "sites": [["Cu", "4a", 0, 0, 0], ["Ga", "4b", 0, 0, 0.5], ["Te", "8d", 0.2386, 0.25, 0.125]]}}, "measured": ["Measured at an unlisted temperature: a = 5.994 Å and c = 11.910 Å (Hahn et al., Zeitschrift für anorganische und allgemeine Chemie 271, 153, 1953; COD 1542204). The relaxed volume is 17.3% larger. Only the cell is compared, since that entry's coordinates are uncertain."], "notes_on_the_results": {"notes": ["Relaxed CuGaTe₂: space group I-42d, 8 atoms in the primitive cell, 31.37 Å³ per atom, 5.14 g/cm³", "Neighbours: Cu has 4 Te at 2.69 Å [CuTe₄ tetrahedron]. Ga has 4 Te at 2.78 Å [GaTe₄ tetrahedron]. Te has 2 Cu at 2.69 Å and 2 Ga at 2.78 Å.", "Formation energy: −0.306 eV per atom, from fcc Cu (space group Fm-3m), α-Ga (space group Cmce) and trigonal Te (space group P3_121).", "Magnetism: no moments. No lower state came from starting with parallel spins.", "Band gap (vdW-DF2): none, or under 0.05 eV, as the valence and conduction bands touch or nearly do. They are at most 0.01 eV apart, and the search goes no further. The density of states at the Fermi level, averaged over about 0.1 eV, is under 0.02 per eV per atom."]}, "run_times": {"this_calculation": ["VASP, vdW-DF2 single point, 4 runs (8 atoms): from 26 s (5×5×5 k-mesh, light settings) to 70 s (200 k-points) on 16 vCPUs (AMD EPYC), summing to 3.2 min.", "The learned potential PET-OMat, finite-difference Hessian to precondition DFT's relaxation (8 atoms): 13 s on 4 vCPUs (Intel Xeon).", "VASP, vdW-DF2 relaxation (8 atoms, 5×5×5 k-mesh, 4 steps): 2.6 min on 16 vCPUs (AMD EPYC).", "VASP, vdW-DF2 single point with band energies (8 atoms, 200 k-points, bands at 226 k-points): 3.2 min on 16 vCPUs (AMD EPYC).", "Together these used 2.4 vCPU-hours."]}}